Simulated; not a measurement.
{"formula": "Ni5IrGe2", "space_group": "Pbam", "property": "magnetic ground state among collinear orders", "method": {"name": "r²SCAN", "program": "dft", "known_error": "On metals of V to Ni other than oxides and halides in our tests, it told rightly whether a magnet has a net moment or is an antiferromagnet in 82 of 96, made strong magnets' net moments 14% too large on average, and gave moments to 13 of 22 that have no magnetic order. Its competing phases and elements may have used any of our builds. Put on one zero, their energies agreed within 0.13 meV per atom in nine of ten, but about one magnetic run in fifty ended in another state."}, "notes": ["The moments are spins alone, and a site's is that within a sphere whose radius is about 0.4 of its atom's shortest bond.", "A label such as Ni1 counts that element's sites, in the structure's order.", "The values with spin–orbit coupling rest on a further run, with no atom moved and the spins started along c. All the others leave it out.", "Moments that are too large can reverse the polarisation's sign, as they do in iron.", "In our tests r²SCAN made most magnetic metals' net moments too large, a few by over half. A weak moment can be several times too large, and even a large one may not be real."], "caution": "Some of these results are doubtful; see the notes after them.", "structure": {"cell": {"a": 5.128, "b": 10.201, "c": 3.572}, "sites": [["Ni", "2a", 0, 0, 0], ["Ni", "4g", 0.0131, 0.247, 0], ["Ni", "4h", 0.236, 0.8691, 0.5], ["Ir", "2c", 0, 0.5, 0], ["Ge", "4h", 0.2487, 0.1265, 0.5]], "relaxed_in": "r²SCAN", "starting_structure": "a calculated one from the Alexandria database"}, "values": {"magnetic_order": "ferromagnetic", "kind_of_order_is_decided_in_this_method": true, "net_moment_μB_per_formula_unit": 1.22, "magnetisation_T": 0.15, "site_moments_μB": {"Ni1": 0.24, "Ni2": 0.27, "Ni3": 0.28, "Ir": 0.1}, "spin_polarisation_at_fermi_level_percent": -64, "with_spin_orbit": {"sizes_of_spin_moments_μB": {"Ni": 0.26}, "net_spin_moment_μB_per_formula_unit": 1.18}, "without_it_on_the_same_k_points": {"sizes_of_spin_moments_μB": {"Ni": 0.27}, "net_spin_moment_μB_per_formula_unit": 1.23}, "list_of_orders": [{"order": "parallel spins", "energy_meV_per_magnetic_atom": 0}, {"order": "no moments", "energy_meV_per_magnetic_atom": 6.9}]}, "ground_state": {"method": "r²SCAN", "program": "dft", "energy_above_hull_meV_per_atom": 25}, "notes_on_the_results": {"notes": ["By their coarse meshes of k-points, the list's energies can be several meV off.", "The polarisation is averaged over about 0.1 eV, and is negative since it favours the minority spin.", "DFT often gives a metal weak moments that the real one lacks, so this one's may not be real.", "This is the lowest state found from eight collinear starts. The list's distances and energies, per Ni, are from rougher runs with fewer k-points, on the structure relaxed from parallel spins. With the two compared states relaxed and with the full k-points, the best other state lies 6.3 meV per Ni higher."]}}